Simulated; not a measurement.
{"material": "I4/mcm Zr₂Si(001) on P-6m2 NbN(10-10)", "family": "joints between two conductors", "design": {"substrate": "NbN P-6m2", "film": "Zr2Si", "fit": 1}, "method": "One abrupt interface between two stoichiometric slabs in vacuum, at 0 K, with the film strained to the substrate. Indices are on the axes of each space group's standard setting. Each crystal was relaxed beforehand in r²SCAN+rVV10 in VASP. The learned potential PET-MAD ranked its faces and endings, and with D3 chose the arrangement, and but for magnetic metals and some other magnets set the film's thinning and inner displacements and each slab's far face, which DFT holds as they are. r²SCAN+rVV10 in our DFT code (PAW, 480 eV, dipole correction) relaxed up to 6 Å on each side of the interface, and the same atoms of each slab alone, for up to three pairs of endings. The values are those of the pair with the highest work of separation less the cost of its two cuts, which is the potential's less what the bare slabs gain in DFT.", "check_against_measurements": {"summary": "The works were compared with published values for 30 pairs. The 6 pairs of solid elements, whose values rest on estimated surface energies, were 0.27 J/m² off (root mean square), but the 24 of a metal on a carbide, nitride or boride, mostly measured as liquid drops and then raised by 28% (the median by which the solid metals' calculated surface energies exceed their liquids' measured surface tensions), were 1.3 J/m² too high on average, and their differences hardly beat predicting none (1.15 against 1.26 J/m²). The work functions of 41 faces, nearly all of elements, were 0.31 eV off, and 0.11 eV too low on average. Works between other compounds, and the distance, are unchecked. About a fifth of the library was added after this comparison: most of its magnets, ordered alloys and semimetals, every crystal of over 24 atoms, and those with Pr, Nd or a noble gas.", "properties": {"work of separation": {"bar": "missed, with an error in a change of 1.18 J/m², against a bar of 0.45 and 1.44 for predicting no change", "least_change_taken_as_resolved": "1.45 J/m²"}, "contact potential": {"bar": "missed, with an error in a change of 0.41 eV, against a bar of 0.30 and 0.82 for predicting no change", "least_change_taken_as_resolved": "0.45 eV"}}}, "warnings": ["Nothing tests how far the two crystals would react in time, or whether this interface could be grown. Other faces, endings or oxygen contents can give very different values."], "substrate": {"formula": "NbN", "space_group": "P-6m2", "lattice_lengths_A": [2.948, 2.948, 2.873], "face": "(10-10)", "cells_in_the_ending": 1, "outer_planes_before_relaxing": "N, Nb at 0.9 Å, N at 2.6 Å", "on_the_relaxed_bare_face": "each element's outermost atom lies at a depth of 0.0 Å for N and 0.6 Å for Nb", "bare_work_function_eV": 5.58}, "film": {"formula": "Zr2Si", "space_group": "I4/mcm", "lattice_lengths_A": [6.619, 6.619, 5.284], "face": "(001)", "cells_in_the_ending": 1, "outer_planes_before_relaxing": "Zr₄, Si₂ at 1.3 Å, Zr₄ at 2.6 Å", "on_the_relaxed_bare_face": "each element's outermost atom lies at a depth of 0.0 Å for Zr and 1.3 Å for Si", "note": "The lattice lengths are the unstrained crystal's, and the bare levels the strained film's.", "bare_work_function_eV": 4.18}, "fit": "1 cell of Zr₂Si(001) on 5 of NbN(10-10), with [010] along [1-21-6], in 42.3 Å² and 80 atoms; the film is strained by −0.4% and −2.9% in the plane and +1.4% along its normal", "values": {"work_of_separation_J_per_m2": 3.77, "shortest_distance_across_A": 2.22, "contact_potential_eV": -1.39}, "standard_errors": {}, "definitions": {"work_of_separation_J_per_m2": "The energy to part the interface into two relaxed slabs, with the film still strained.", "shortest_distance_across_A": "The shortest distance between an atom of the substrate and one of the film.", "contact_potential_eV": "The film's work function less the substrate's, on the bare faces that join."}, "search": ["the learned potential PET-MAD, with D3's dispersion, relaxed 30 placings of 3 pairs of endings, and has a work of separation of 4.27 J/m² for this one", "NbN ends, before relaxing and in one cell of its face, in N, Nb at 0.9 Å, N at 2.6 Å", "Zr₂Si ends, before relaxing and in one cell of its face, in Zr₄, Si₂ at 1.3 Å, Zr₄ at 2.6 Å"], "other_endings": ["in the same DFT with Zr₂Si ending in Si, Zr₄ at 1.3 Å, Si₂ at 2.6 Å (the cut goes through a plane of Si₂, and leaves it partly filled, with Si), which ranks 1.06 J/m² behind: contact potential −1.23 eV and work of separation 2.66 J/m², with a bare work function of 4.35 eV for Zr₂Si and Si–N nearest across (its joined cell's furthest atom, of Si, moved 0.47 Å)"], "bonding": "shortest distance across 2.22 Å (Zr–N, the film's atom first); contacts within 1.17 times their covalent radii and 0.7 Å of both atoms' shortest: Zr–N 18.9 per nm² at 2.22–2.54 Å, Zr–Nb 4.7 per nm² at 2.95 Å", "structure": {"cell_A": [[-5.746, 2.948, 0.0], [-2.873, -5.896, 0.0], [0.0, 0.0, 38.4]], "symbols": "Nb N Nb N Nb N Nb N Nb N Nb N Nb N Nb N Nb N Nb N Nb N Nb N Nb N Nb N Nb N Nb N Nb N Nb N Nb N Nb N Nb N Nb N Nb N Nb N Nb N Si Si Zr Zr Zr Zr Si Si Zr Zr Zr Zr Si Si Zr Zr Zr Zr Si Si Zr Zr Zr Zr Si Si Zr Zr Zr Zr", "substrate_atoms": 50, "positions_from_the_learned_potential_A": [[-5.75, -0.0, 6.87], [-4.31, -1.48, 7.71], [-5.75, -1.48, 9.4], [-4.31, -2.95, 10.26], [-5.75, -0.0, 11.96], [-4.31, -1.47, 12.81], [-5.74, -1.47, 14.52], [-4.31, -2.95, 15.35], [-5.74, -2.91, 17.07], [-4.28, -1.46, 17.8], [-5.75, 2.95, 6.87], [-4.31, 1.47, 7.71], [-5.75, 1.47, 9.4], [-4.31, -0.0, 10.26], [-5.75, 2.95, 11.96], [-4.31, 1.47, 12.81], [-5.74, 1.48, 14.52], [-4.31, 0.01, 15.36], [-5.75, -0.04, 17.07], [-4.31, 1.47, 17.97], [-2.87, -0.0, 6.87], [-1.44, -1.48, 7.71], [-2.87, -1.48, 9.4], [-1.44, -2.95, 10.26], [-2.87, -0.0, 11.96], [-1.44, -1.47, 12.81], [-2.87, -1.47, 14.51], [-1.44, -2.95, 15.35], [-2.87, -2.95, 17.05], [-1.45, -1.51, 17.96], [-5.75, -2.95, 6.87], [-4.31, -4.43, 7.71], [-2.87, 1.47, 9.4], [-1.44, -0.0, 10.26], [-5.75, -2.95, 11.96], [-4.31, -4.42, 12.81], [-5.74, -4.42, 14.52], [-1.44, 0.0, 15.37], [-2.86, 0.02, 17.1], [-4.31, -4.38, 17.97], [-2.87, -2.95, 6.87], [-7.18, -1.48, 7.71], [-2.87, -4.42, 9.4], [-7.18, -2.95, 10.26], [-2.87, -2.95, 11.96], [-7.18, -1.47, 12.81], [-2.87, -4.43, 14.51], [-7.19, -2.96, 15.36], [-0.01, -0.02, 17.1], [-7.21, -1.48, 17.8], [-1.45, -0.0, 31.53], [-5.76, -1.48, 31.53], [-2.43, -4.4, 30.41], [-3.35, -1.5, 30.41], [-5.77, -3.93, 30.41], [-5.74, 0.97, 30.41], [-5.76, -1.48, 29.05], [-1.45, -0.0, 29.06], [-3.88, 0.09, 27.74], [-7.64, -3.04, 27.74], [-1.53, -2.48, 27.75], [-4.24, -3.43, 27.75], [-1.45, -0.0, 26.38], [-5.76, -1.48, 26.4], [-2.44, -4.33, 25.05], [-3.34, -1.57, 25.05], [-5.84, -3.94, 25.05], [-5.68, 0.99, 25.05], [-5.76, -1.48, 23.71], [-1.45, -0.0, 23.73], [-3.9, 0.11, 22.39], [-7.62, -3.06, 22.39], [-1.55, -2.49, 22.4], [-4.23, -3.41, 22.39], [-1.45, -0.0, 21.19], [-5.76, -1.47, 21.06], [-2.48, -4.41, 19.72], [-3.3, -1.49, 19.72], [-5.73, -4.09, 19.76], [-5.79, 1.15, 19.76]], "relaxed_positions_A": [[-5.75, -0.0, 6.87], [-4.31, -1.48, 7.71], [-5.75, -1.48, 9.4], [-4.31, -2.95, 10.26], [-5.75, 0.0, 11.96], [-4.31, -1.47, 12.81], [-5.75, -1.47, 14.51], [-4.31, -2.96, 15.36], [-5.74, -2.91, 17.06], [-4.28, -1.46, 17.75], [-5.75, 2.95, 6.87], [-4.31, 1.47, 7.71], [-5.75, 1.47, 9.4], [-4.31, -0.0, 10.26], [-5.75, 2.95, 11.96], [-4.31, 1.47, 12.81], [-5.75, 1.47, 14.52], [-4.31, 0.01, 15.37], [-5.75, -0.04, 17.06], [-4.31, 1.47, 17.94], [-2.87, -0.0, 6.87], [-1.44, -1.48, 7.71], [-2.87, -1.48, 9.4], [-1.44, -2.95, 10.26], [-2.87, 0.0, 11.96], [-1.44, -1.47, 12.81], [-2.87, -1.47, 14.51], [-1.43, -2.94, 15.36], [-2.87, -2.95, 17.04], [-1.47, -1.49, 17.94], [-5.75, -2.95, 6.87], [-4.31, -4.43, 7.71], [-2.87, 1.47, 9.4], [-1.44, -0.0, 10.26], [-5.75, -2.95, 11.96], [-4.31, -4.42, 12.81], [-5.75, -4.42, 14.52], [-1.44, 0.0, 15.38], [-2.87, 0.02, 17.08], [-4.28, -4.4, 17.95], [-2.87, -2.95, 6.87], [-7.18, -1.48, 7.71], [-2.87, -4.42, 9.4], [-7.18, -2.95, 10.26], [-2.87, -2.95, 11.96], [-7.18, -1.47, 12.81], [-2.87, -4.43, 14.51], [-7.18, -2.96, 15.37], [-0.0, -0.02, 17.08], [-7.21, -1.48, 17.75], [-1.45, -0.0, 31.57], [-5.76, -1.48, 31.57], [-2.43, -4.4, 30.44], [-3.35, -1.5, 30.44], [-5.77, -3.93, 30.45], [-5.74, 0.98, 30.45], [-5.76, -1.47, 29.09], [-1.45, -0.0, 29.09], [-3.88, 0.09, 27.78], [-7.64, -3.04, 27.78], [-1.53, -2.47, 27.78], [-4.24, -3.42, 27.78], [-1.45, -0.0, 26.42], [-5.76, -1.47, 26.44], [-2.44, -4.33, 25.09], [-3.34, -1.56, 25.09], [-5.84, -3.94, 25.09], [-5.68, 0.99, 25.09], [-5.76, -1.47, 23.76], [-1.45, 0.0, 23.76], [-3.9, 0.09, 22.38], [-7.62, -3.04, 22.39], [-1.53, -2.49, 22.4], [-4.25, -3.4, 22.4], [-1.45, -0.0, 21.18], [-5.76, -1.47, 20.99], [-2.5, -4.39, 19.72], [-3.28, -1.5, 19.72], [-5.74, -4.1, 19.76], [-5.78, 1.15, 19.76]], "largest_force_eV_per_A": 0.065}, "run_times": ["structure search with the learned potential PET-MAD and D3 (80 atoms): 170 s on 16 vCPUs (AMD EPYC).", "r²SCAN+rVV10 relaxation of a slab in our DFT code, 5 runs (30 to 80 atoms): 43 to 428 s each on 16 vCPUs (AMD EPYC, Intel Xeon).", "r²SCAN+rVV10 single point of a slab in our DFT code, 5 runs (30 to 80 atoms): 24 to 211 s each on 16 vCPUs (AMD EPYC, Intel Xeon)."]}